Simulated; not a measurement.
{"formula": "CeNi3In6", "space_group": "Pmmn", "property": "orbital make-up of the electronic states", "method": {"name": "r²SCAN, with Löwdin's projections of the states", "program": "our DFT code", "known_error": "In our tests on 61 crystals, our DFT code and VASP agreed within 0.05 eV on a centre and 1 point on a share nine times in ten, but another choice of orbitals often changes a share by 10 to 60% of itself, and typically moves a centre by 0.1 eV, or by 0.3 for an early metal's d and 0.7 for a metal's p."}, "notes": ["Our DFT code projects the states on free atoms' orbitals, made orthogonal by Löwdin's method, and our own script averages over energy, so counts and shares are approximate.", "A shell's centre is the mean energy of the middle 80% of its filled states, over all its element's atoms, and its marks are the means around their 10% and 90% points. Its count includes its share of the bonds, so a formally empty shell has one too.", "Energies are from the Fermi level, and states are counted down to −12 eV, or −17 for Ce 5d, In 5s and In 5p. A shell may have gaps between its marks, so its centre is a mean and needn't be a level. Weight in a distant band can pull a mark far out, and the centre too.", "Densities of states are of both spins, and are converged to about 5%, except beside narrow peaks and in dips. Those at the Fermi level are averaged over about 0.1 eV, so beside a steep edge they take in its tail.", "The rest of the states lies in shells that aren't named, such as most elements' outer s, or in no orbital, as between the atoms. Most metals' empty p shells aren't projected on, so their neighbours' counts and shares take in part of that weight.", "The d shell of Ce is wide enough to take in part of the neighbours' states, so its weight in the filled states and at the Fermi level can be too high.", "These states are calculated without spin–orbit coupling, which would split Ce 4f and In 5p.", "The remaining notes are on the crystal's structure and ground state.", "r²SCAN leaves the 4f electron of trivalent Ce at the Fermi level, which can make an insulator a metal. A partly filled 4f shell has several states in r²SCAN, and a calculation can end in one that is up to 0.1 eV per atom above the lowest.", "r²SCAN can give a metal moments that are too large, or that the real one lacks, and can choose the wrong order."], "caution": "The crystal's structure or ground state is in some doubt; see the notes after the results.", "structure": {"origin_choice": 2, "cell": {"a": 4.359, "b": 7.576, "c": 12.059}, "sites": [["Ce", "2a", 0.25, 0.25, 0.1757], ["Ni", "2b", 0.25, 0.75, 0.034], ["Ni", "4e", 0.25, 0.5752, 0.4342], ["In", "2a", 0.25, 0.25, 0.49], ["In", "2b", 0.25, 0.75, 0.2495], ["In", "4e", 0.25, 0.0516, 0.9165], ["In", "4e", 0.25, 0.5462, 0.6606]], "relaxed_in": "r²SCAN", "starting_structure": "a calculated one from the Materials Project"}, "values": {"filled_shells": {"Ce 5d": {"electrons_per_atom": 2.2, "centre_eV": -2.34, "lower_mark_eV": -6.3, "upper_mark_eV": -0.4}, "Ce 4f": {"electrons_per_atom": 1.2, "centre_eV": -0.43, "lower_mark_eV": -1.3, "upper_mark_eV": -0.2}, "Ni 3d": {"electrons_per_atom": 8.9, "centre_eV": -1.71, "lower_mark_eV": -2.8, "upper_mark_eV": -0.8}, "In 5s": {"electrons_per_atom": 1.1, "centre_eV": -5.73, "lower_mark_eV": -8.7, "upper_mark_eV": -2.2}, "In 5p": {"electrons_per_atom": 2.1, "centre_eV": -3.26, "lower_mark_eV": -7.4, "upper_mark_eV": -0.7}}, "states_at_the_fermi_level_per_eV_per_atom": 0.45, "mean_states_per_eV_per_atom_in_ranges_from_the_fermi_level": {"−1.5 to 0 eV": 0.99, "−0.3 to 0 eV": 0.55, "0 to 0.3 eV": 0.43, "0 to 1.5 eV": 0.85}, "shares_at_the_fermi_level_percent": {"In 5p": 32, "Ni 3d": 31, "Ce 5d": 14, "Ce 4f": 12, "In 5s": 7, "the rest": 4}, "states_at_the_fermi_level_per_eV_per_atom_of_its_element": {"Ce 5d": 0.62, "Ce 4f": 0.53, "Ni 3d": 0.46, "In 5s": 0.05, "In 5p": 0.24}}, "ground_state": {"method": "r²SCAN", "program": "our DFT code", "energy_above_hull_meV_per_atom": 13, "magnetic_order": "antiferromagnetic", "kind_of_order_is_decided_in_this_method": false}, "notes_on_the_results": {"notes": ["Within 1.5 eV of the Fermi level the density of states, per eV and atom and averaged over about 0.1 eV, is highest (1.85) at +1.45 eV. Within 1.5 eV of the Fermi level it is lowest (0.42) at +0.25 eV.", "The remaining notes are on the crystal's structure and ground state.", "The magnetic order is undecided, since the lowest states are too close to rank with confidence."]}, "run_times": {"this_property": ["Our DFT code, r²SCAN single point with density of states (40 atoms, 60 k-points, 432-point k-mesh for the density of states, spin-polarised): 32 min on 32 vCPUs (Intel Xeon)."]}}